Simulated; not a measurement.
{"formula": "Ba2RuO4", "space_group": "I4/mmm", "property": "relaxed structure and formation energy", "method": {"name": "r²SCAN", "program": "dft", "known_error": "On oxides and halides in our tests, it missed measured formation enthalpies by 0.07 eV per atom and volumes by 1% on average. Its competing phases and elements may have used any of our builds. Put on one zero, their energies agreed within 0.13 meV per atom in nine of ten, but about one magnetic run in fifty ended in another state."}, "notes": ["A learned potential took the relaxation's first steps, and DFT finished it. No distortion of lower symmetry was looked for, except any that an order of spins or orbitals brings, so the crystal may be unstable against one.", "The hull is built from a list of measured and predicted phases of these elements, in the same method. Most of those were relaxed by a learned potential and then loosely by DFT, which in a few left the potential's cell as it was.", "In our tests the cohesive energies of 22 transition metals missed by 0.4 eV per atom on average, and a compound carries its elements' errors in proportion.", "The states at the Fermi level are averaged over about 0.1 eV.", "A label such as O1 counts that element's sites, in the structure's order.", "The formation energy is relative to bcc Ba, hcp Ru and O₂ molecules.", "The relaxed crystal is itself among the listed phases, one from the Materials Project.", "Without a U, r²SCAN can turn an insulating oxide or halide with moments into a metal.", "The calculation leaves out spin–orbit coupling, which is strong on Ru, and can change or remove the moments, and with them the order and any gap.", "r²SCAN can give a metal moments that are too large, or that the real one lacks, and can choose the wrong order."], "caution": "Some of these results are doubtful; see the notes after them.", "values": {"formation_energy_eV_per_atom": -2.298, "energy_above_hull_meV_per_atom": 0, "cohesive_energy_eV_per_atom": 5.4, "band_gap_eV": 0.0, "states_at_fermi_level_per_eV_per_atom": 0.29, "unenhanced_sommerfeld_coefficient_mJ_per_K2_per_mol_of_atoms": 0.68, "density_g_per_cm3": 6.81, "volume_Å3_per_atom": 15.31, "magnetic_order": "ferromagnetic", "kind_of_order_is_decided_in_this_method": false, "net_moment_μB_per_formula_unit": 2.04, "dimensions_of_bonding": 3, "is_polar": false, "nearest_neighbours_Å": {"Ru–O": 2.0, "Ba–O": 2.7}, "neighbours": {"Ba": "9 O (1 at 2.70, 4 at 2.79 and 4 at 2.83 Å)", "Ru": "6 O (4 at 2.00 and 2 at 2.05 Å) [RuO₆ octahedron]", "O1": "2 Ru at 2.00 Å (180° apart) and 4 Ba at 2.79 Å", "O2": "1 Ru at 2.05 Å and 5 Ba (1 at 2.70 and 4 at 2.83 Å)"}, "shortest_distances_of_other_pairs_Å": {"Ba–Ru": 3.43, "Ba–Ba": 3.88}, "lowest_mixture_of_other_formulas": [{"formula": "Ba5Ru2O10", "space_group": "C222_1", "share_of_atoms": 0.971, "formation_energy_eV_per_atom": -2.357, "structure_is_by_analogy": true}, {"formula": "Ru", "share_of_atoms": 0.029}], "energy_above_that_mixture_meV_per_atom": -8}, "structure": {"cell": {"a": 4.002, "c": 13.385}, "sites": [["Ba", "4e", 0, 0, 0.3549], ["Ru", "2a", 0, 0, 0], ["O", "4c", 0, 0.5, 0], ["O", "4e", 0, 0, 0.1531]], "relaxed_in": "r²SCAN", "before_relaxation": {"source": "a calculated one from the Materials Project", "space_group": "I4/mmm", "cell": {"a": 4.014, "c": 13.466}, "sites": [["Ba", "4e", 0, 0, 0.3549], ["Ru", "2a", 0, 0, 0], ["O", "4c", 0, 0.5, 0], ["O", "4e", 0, 0, 0.1528]]}}, "notes_on_the_results": {"notes": ["Through its 9 O, Ba shares faces with 5 Ba and 4 Ru, edges with 4 Ba, and corners with 8 Ba and 1 Ru. Through its 6 O, Ru shares faces with 8 Ba, and corners with 2 Ba and 4 Ru (Ru–O–Ru 180°).", "The Ba₅Ru₂O₁₀ in the mixture lies 10 meV per atom below a measured form, which is in space group P6_3/mmc (COD 4030644).", "Learned potentials relaxed some other structures of this formula and put them higher, and DFT didn't calculate them. The nearest is in space group P2_1/c, and is estimated to lie about 180 meV per atom higher.", "The magnetic order is undecided, since the lowest states are too close to rank with confidence.", "Its electrons could fill whole bands, but these overlap the next by at least 1.44 eV."]}, "run_times": {"relaxation_and_ground_state": ["The learned potential PET-MAD, first guess at the structure, which DFT may not use (7 atoms): 11 s on 4 vCPUs (Intel Xeon).", "r²SCAN single point, 17 runs: from 5 s (7 atoms, 243 k-points, light settings) to 68 s (14 atoms, 800 k-points, spin-polarised) on 4 vCPUs, summing to 6.0 min.", "r²SCAN single point, 3 runs (spin-polarised): from 8 s (14 atoms, 128 k-points, light settings) to 3.2 min (28 atoms, 400 k-points) on 16 vCPUs (AMD EPYC), summing to 4.2 min.", "r²SCAN relaxation, 2 runs (7 atoms, spin-polarised): 19 s (400 k-points, 6 steps) and 24 s (800 k-points, 4 steps) on 4 vCPUs (Intel Xeon 6975P-C).", "r²SCAN relaxation, 3 runs (spin-polarised): from 24 s (14 atoms, 200 k-points, 5 steps) to 80 s (28 atoms, 400 k-points, 4 steps) on 16 vCPUs, summing to 2.5 min.", "r²SCAN relaxation (7 atoms, 1,600 k-points, spin-polarised, 4 steps): 4 s on one H100 GPU.", "r²SCAN single point with band energies (7 atoms, 1,600 k-points, bands at 184 k-points, spin-polarised): 86 s on 4 vCPUs (Intel Xeon Platinum 8259CL).", "Together these used 2.4 vCPU-hours and 4 s of an H100."]}}